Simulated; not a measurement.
{"formula": "LiAg2InCl6", "space_group": "R3", "property": "electric field gradients and quadrupole couplings", "method": {"name": "r²SCAN", "program": "dft", "known_error": "In our tests on 74 crystals, 83 quadrupole couplings of various elements lay typically 10% from the measured ones, and within 25% four times in five, though small ones can be far off."}, "notes": ["The gradients are for atoms at rest. Vzz is the tensor's principal value of largest size. A coupling is the size of eQVzz/h, for the isotope's tabulated quadrupole moment Q (Stone, IAEA, INDC(NDS)-0833, 2021). A site's number counts its element's sites in the structure's order.", "Spin–orbit coupling is left out, which can move the gradients at and beside In. In our tests it moved some heavy elements' by next to nothing, and Bi's in Bi₂Se₃ by over half.", "The remaining notes are on the crystal's structure and ground state.", "r²SCAN puts Cu's and Ag's filled d levels too high, so such a compound's gap is typically 1 to 2 eV too narrow, and can close."], "caution": "Some of these results are doubtful; see the notes after them.", "values": {"sites": {"Li": {"Vzz_1e21_V_per_m2": 0.006, "asymmetry": 0.0, "isotope": "7Li", "quadrupole_coupling_size_MHz": 0.0056, "highest_NQR_line_MHz": 0.0028}, "Ag1": {"Vzz_1e21_V_per_m2": 4.33, "asymmetry": 0.0}, "Ag2": {"Vzz_1e21_V_per_m2": 5.52, "asymmetry": 0.0}, "In": {"Vzz_1e21_V_per_m2": 0.119, "asymmetry": 0.0, "isotope": "115In", "quadrupole_coupling_size_MHz": 2.22, "highest_NQR_line_MHz": 0.37}, "Cl1": {"Vzz_1e21_V_per_m2": 10.9, "asymmetry": 0.62, "Vzz_axis": "towards a neighbouring In", "isotope": "35Cl", "quadrupole_coupling_size_MHz": 21.5, "highest_NQR_line_MHz": 11.4}, "Cl2": {"Vzz_1e21_V_per_m2": 9.07, "asymmetry": 0.84, "Vzz_axis": "towards a neighbouring In", "isotope": "35Cl", "quadrupole_coupling_size_MHz": 17.9, "highest_NQR_line_MHz": 9.96}}}, "structure": {"cell": {"a": 6.699, "c": 17.528}, "sites": [["Li", "3a", 0, 0, 0], ["Ag", "3a", 0, 0, 0.2151], ["Ag", "3a", 0, 0, 0.726], ["In", "3a", 0, 0, 0.51], ["Cl", "9b", 0.0013, 0.377, 0.7642], ["Cl", "9b", 0.0154, 0.6365, 0.264]], "relaxed_in": "r²SCAN", "starting_structure": "a calculated one from the Alexandria database"}, "ground_state": {"method": "r²SCAN", "program": "dft", "energy_above_hull_meV_per_atom": 13, "magnetic_order": "none"}, "notes_on_the_results": {"notes": ["By Löwdin's projections, Cl1's p orbital along the axis of Vzz holds 1.71 electrons, and the two across it 1.91 each on average; Cl2's p orbital along the axis of Vzz holds 1.73 electrons, and the two across it 1.91 each on average. These counts move charge from anions to cations, so they compare only between sites with like neighbours, and to about 0.03 electron. In our tests an imbalance of under 0.2 electron followed the gradient poorly.", "Where the asymmetry is near 1, Vzz's sign and axis say little."]}, "run_times": {"this_property": ["r²SCAN single point with electric field gradients (10 atoms, 6×6×6 k-mesh): 23 s on 4 vCPUs (Intel Xeon).", "r²SCAN single point (10 atoms, 6×6×6 k-mesh): 41 s on 4 vCPUs (Intel Xeon).", "Together these used 4.3 vCPU-minutes."]}}